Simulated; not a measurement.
{"formula": "Na3YNp2S6", "space_group": "C2/m", "property": "Bader charges", "method": {"name": "r²SCAN, with Bader's analysis of the density", "program": "our DFT code", "known_error": "In our tests on over 100 crystals, our DFT code's and VASP's mean charges of an element differed by 0.01 e in the median, and by about 0.3 e at most, in perchlorates, where our DFT code's match a calculation with all the electrons."}, "notes": ["A Bader charge is not an oxidation state: in a salt it's usually smaller, and in an alloy it also counts how the atoms share the space.", "Our own script averages the atoms' charges, and gives any maximum of the density on a bond between two like atoms of a non-metal or metalloid to those atoms.", "The values leave out spin–orbit coupling.", "The remaining notes are on the crystal's structure and ground state.", "A partly filled 5f shell has several states in r²SCAN, and a calculation can end in one that is up to 0.1 eV per atom above the lowest, with another gap and another ranking of the magnetic orders.", "The ground state's moments on neptunium are the spins alone, without the orbital moments that spin–orbit coupling brings. The real moments on neptunium, and their order, may be quite different, or they may vanish.", "r²SCAN puts the filled 5f levels of neptunium too high and the empty ones too low, so the real gap may be much wider than r²SCAN's.", "With spin–orbit coupling a gap in r²SCAN is usually too narrow, so it needn't be nearer the real one than the gap without.", "r²SCAN can choose the wrong magnetic order, or give one to a crystal that really has none."], "caution": "The crystal's structure or ground state is in some doubt; see the notes after the results.", "values": {"mean_charges_e": {"Na": 0.87, "Y": 2.02, "Np": 1.88, "S": -1.4}, "mean_basin_volumes_Å3": {"Na": 9.5, "Y": 14.6, "Np": 20.9, "S": 33.1}}, "structure": {"cell": {"a": 7.037, "b": 12.189, "c": 7.011, "beta": 109.55}, "sites": [["Na", "2a", 0, 0, 0], ["Na", "4g", 0, 0.3336, 0], ["Y", "2d", 0, 0.5, 0.5], ["Np", "4h", 0, 0.1667, 0.5], ["S", "4i", 0.25, 0, 0.7304], ["S", "8j", 0.2405, 0.3366, 0.7313]], "relaxed_in": "r²SCAN", "starting_structure": "a calculated one from the Alexandria database"}, "ground_state": {"method": "r²SCAN", "program": "our DFT code", "energy_above_hull_meV_per_atom": null, "magnetic_order": "ferromagnetic", "kind_of_order_is_decided_in_this_method": false}, "notes_on_the_results": {"notes": ["The remaining notes are on the crystal's structure and ground state.", "The magnetic order is undecided, since the lowest states are too close to rank with confidence.", "The gap depends on the order: in r²SCAN and on the same k-points, another state, with opposed spins and no net moment, has a gap that is 0.28 eV wider.", "A run with spin–orbit coupling can settle in several states, so it was started both afresh and from the saved density of a run without the coupling. The start from the density gives the values with the coupling, since it ended 170 meV per Np atom below the fresh start, which had a gap of 0.10 eV. These starts can't rule out a still lower state. Each run that read the density was on our DFT code, and its time includes a repeat of the run that saved it."]}, "run_times": {"this_property": ["Our DFT code, r²SCAN single point with Bader charges (12 atoms, 192 k-points, spin-polarised): 2.2 min on 16 vCPUs (Intel Xeon)."]}}